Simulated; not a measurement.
{"material": "amorphous Si₀.₆Er₀.₄O₁.₈ on monolayer MoS₂", "family": "amorphous insulators on monolayer channels", "design": {"channel": "MoS2", "host": "Si", "guest": "Er", "share": 0.4, "nitrogen": 0}, "what": "one cell of amorphous Si₀.₆Er₀.₄O₁.₈", "formula": "Er16O72Si24", "method": "Quenched from the melt with the learned potential PET-MAD, which also gave the vibrations, and relaxed with its cell in r²SCAN (our DFT code). The gap with vibrations is from one snapshot, so its difference from the gap at rest is noisy. A gap is at Γ. It passes over one filled level for every 20 anions, and up to as many empty ones that are spread over fewer than ten atoms. The optical permittivity is from r²SCAN in VASP.", "check_against_measurements": {"summary": "This method failed its check, against 20 barriers for holes by photoemission on MoS₂ and WS₂ of one or more layers. A change of insulator was 1.31 eV off (root mean square), where 0.5 was allowed and predicting no change gives 1.28. The values were 1.0 eV off, and the worst, one each of TiO₂ and ZnO, 2.5 eV. Three changes of channel on silica were 0.95 eV off, against 0.57. Six conduction edges by internal photoemission were from 0.4 eV too low to 1.4 eV too high. These figures are from before hydrogen was tethered to the anions in the melt. The channel's gap, which the barrier for electrons subtracts, is unchecked, as are the density, the permittivity and the bonds.", "properties": {}}, "known_limit": "Where our DFT code holds a lanthanide's 4f shell in the core, it uses pslibrary's PAW files with an added f projector. That projector was set by agreement with VASP, so a repeat in VASP isn't wholly independent.", "caveats": ["The learned potential treated Er as Y. DFT has Er with its 4f shell in the core, so the edges leave out any 4f levels.", "By our own rule, a cell is partly crystallised if its cations' strongest Bragg peak is over half a perfect crystal's. Glassy ones have 0.15 to 0.4 of it, and some lie between.", "The hybrid's gaps of these glasses can miss those of real films by about 2 eV either way. Silica's is 9.9 eV against a measured 8.9 (Afanas'ev and Stesmans, 2000)."], "quench_ps": 13.8, "partly_crystallised": false, "density_g_cm3": 4.705, "optical_permittivity_zz": 2.723, "gap_ev": {"r2scan": 4.981, "hse06": 6.058, "dielectric_dependent_pbe0": 7.938, "dielectric_dependent_pbe0_with_vibrations": 7.618}, "cations": {"Er": {"anions_around": 6.375, "median_bond_angstrom": 2.286}, "Si": {"anions_around": 4.0, "median_bond_angstrom": 1.624}}, "largest_force_left_ev_angstrom": 0.041, "structure_from_learned_potential": {"lattice_angstrom": [[11.795, 0.0, 0.0], [0.0, 11.795, 0.0], [0.0, 0.0, 11.795]], "sites_fractional": [["O", 0.9764, 0.1757, 0.6952], ["O", 0.1611, 0.8111, 0.455], ["O", 0.0068, 0.4446, 0.0911], ["Si", 0.0534, 0.1584, 0.5866], ["O", 0.1356, 0.5707, 0.959], ["Si", 0.2814, 0.8654, 0.4842], ["Si", 0.4156, 0.6528, 0.7314], ["O", 0.5949, 0.9344, 0.5521], ["Si", 0.165, 0.9411, 0.6836], ["O", 0.2566, 0.4016, 0.741], ["O", 0.3009, 0.1964, 0.3552], ["O", 0.305, 0.6707, 0.8059], ["O", 0.9775, 0.7081, 0.3981], ["O", 0.5812, 0.0413, 0.8225], ["O", 0.1268, 0.2642, 0.5405], ["Si", 0.3609, 0.7095, 0.3273], ["Er", 0.3289, 0.5829, 0.9666], ["Si", 0.9641, 0.2211, 0.8236], ["O", 0.3812, 0.0171, 0.2286], ["Si", 0.2594, 0.4884, 0.2805], ["O", 0.5654, 0.4289, 0.6569], ["Er", 0.3285, 0.9095, 0.0799], ["Er", 0.0977, 0.7953, 0.2606], ["Si", 0.489, 0.494, 0.5593], ["O", 0.7304, 0.9525, 0.184], ["O", 0.8224, 0.6471, 0.8971], ["O", 0.0049, 0.3483, 0.8317], ["O", 0.1301, 0.5574, 0.6124], ["Er", 0.5705, 0.0855, 0.2027], ["O", 0.0766, 0.8424, 0.6915], ["O", 0.5196, 0.1249, 0.6248], ["O", 0.9556, 0.9366, 0.2489], ["Er", 0.0841, 0.5039, 0.7885], ["O", 0.8067, 0.268, 0.4079], ["O", 0.9391, 0.6002, 0.7151], ["O", 0.2836, 0.5994, 0.3625], ["Si", 0.8464, 0.6998, 0.3683], ["O", 0.8003, 0.7672, 0.6855], ["Er", 0.4636, 0.9472, 0.7021], ["O", 0.374, 0.427, 0.2525], ["O", 0.6453, 0.6666, 0.1316], ["Er", 0.6477, 0.5718, 0.3202], ["O", 0.8178, 0.6278, 0.2568], ["O", 0.3879, 0.5666, 0.6236], ["O", 0.2889, 0.7871, 0.2425], ["Si", 0.8258, 0.9402, 0.2885], ["Si", 0.8209, 0.6541, 0.7622], ["Er", 0.6545, 0.7474, 0.578], ["Er", 0.5084, 0.3432, 0.0158], ["O", 0.3283, 0.3943, 0.9533], ["O", 0.5593, 0.585, 0.4874], ["O", 0.1437, 0.8854, 0.1085], ["Si", 0.1792, 0.1017, 0.8906], ["O", 0.4858, 0.5266, 0.0696], ["Si", 0.7481, 0.3064, 0.2874], ["Si", 0.9364, 0.3365, 0.1369], ["O", 0.2876, 0.8939, 0.6244], ["O", 0.3044, 0.9893, 0.4334], ["O", 0.8716, 0.8489, 0.0483], ["O", 0.4978, 0.5732, 0.8166], ["O", 0.0403, 0.1301, 0.9042], ["O", 0.718, 0.2019, 0.2096], ["O", 0.4456, 0.2714, 0.8293], ["O", 0.3853, 0.7802, 0.4447], ["Si", 0.5482, 0.9635, 0.9322], ["Er", 0.8319, 0.6748, 0.0722], ["O", 0.4936, 0.7557, 0.6828], ["O", 0.4907, 0.2431, 0.1655], ["O", 0.6486, 0.2073, 0.9721], ["O", 0.1289, 0.0458, 0.6007], ["O", 0.1724, 0.4135, 0.3569], ["Si", 0.3171, 0.3216, 0.8358], ["O", 0.7304, 0.1221, 0.5588], ["Er", 0.2364, 0.4292, 0.5535], ["O", 0.6383, 0.401, 0.862], ["Si", 0.0879, 0.5552, 0.0872], ["O", 0.962, 0.1363, 0.4823], ["O", 0.8273, 0.1966, 0.8457], ["Si", 0.6076, 0.4969, 0.7732], ["O", 0.7632, 0.6442, 0.4614], ["O", 0.561, 0.1173, 0.3993], ["O", 0.1578, 0.0629, 0.2752], ["O", 0.7901, 0.8281, 0.3588], ["Si", 0.7824, 0.1916, 0.9793], ["O", 0.4988, 0.0136, 0.0481], ["O", 0.8269, 0.0667, 0.0247], ["Er", 0.1148, 0.2366, 0.3477], ["O", 0.2205, 0.0688, 0.0146], ["Si", 0.5108, 0.6525, 0.1204], ["O", 0.234, 0.2122, 0.8368], ["O", 0.7984, 0.0448, 0.3697], ["O", 0.017, 0.2373, 0.187], ["O", 0.2038, 0.9965, 0.8035], ["O", 0.669, 0.9033, 0.97], ["Si", 0.8241, 0.1432, 0.4592], ["Er", 0.6094, 0.2181, 0.7715], ["Si", 0.7741, 0.9398, 0.0487], ["Er", 0.0535, 0.0389, 0.1126], ["O", 0.7026, 0.5833, 0.7221], ["Er", 0.4615, 0.2958, 0.3389], ["O", 0.8473, 0.3856, 0.2302], ["O", 0.6406, 0.3888, 0.3187], ["O", 0.418, 0.3981, 0.4942], ["O", 0.4431, 0.8915, 0.881], ["O", 0.2054, 0.537, 0.1605], ["Si", 0.2906, 0.0631, 0.3183], ["Er", 0.0332, 0.7072, 0.5793], ["O", 0.02, 0.6621, 0.1363], ["O", 0.862, 0.2881, 0.0334], ["Si", 0.5987, 0.0723, 0.5245], ["O", 0.4783, 0.6639, 0.2635], ["O", 0.4199, 0.732, 0.0564]]}, "structure_after_r2scan": {"lattice_angstrom": [[11.552, 0.045, -0.125], [0.045, 11.667, 0.205], [-0.125, 0.205, 11.793]], "sites_fractional": [["O", 0.9712, 0.1881, 0.6889], ["O", 0.1598, 0.8142, 0.4595], ["O", 0.0119, 0.4447, 0.0852], ["Si", 0.0568, 0.163, 0.5891], ["O", 0.1331, 0.581, 0.9549], ["Si", 0.2831, 0.8652, 0.4911], ["Si", 0.4135, 0.6462, 0.7252], ["O", 0.5974, 0.9336, 0.5496], ["Si", 0.1696, 0.9392, 0.694], ["O", 0.2507, 0.3991, 0.7334], ["O", 0.3033, 0.1982, 0.3514], ["O", 0.2987, 0.6615, 0.7956], ["O", 0.978, 0.7084, 0.399], ["O", 0.5714, 0.0465, 0.8234], ["O", 0.128, 0.2692, 0.5357], ["Si", 0.3595, 0.7107, 0.3335], ["Er", 0.3261, 0.586, 0.963], ["Si", 0.9609, 0.2273, 0.8185], ["O", 0.3847, 0.0179, 0.2307], ["Si", 0.2627, 0.4903, 0.2789], ["O", 0.5711, 0.4212, 0.6619], ["Er", 0.32, 0.9094, 0.0926], ["Er", 0.0926, 0.7944, 0.2626], ["Si", 0.4896, 0.4842, 0.5601], ["O", 0.7272, 0.9585, 0.1826], ["O", 0.8184, 0.6516, 0.9017], ["O", 0.0032, 0.3552, 0.8278], ["O", 0.1266, 0.5598, 0.6071], ["Er", 0.5651, 0.09, 0.1902], ["O", 0.0768, 0.8425, 0.6922], ["O", 0.523, 0.1251, 0.6209], ["O", 0.9551, 0.9381, 0.2528], ["Er", 0.0897, 0.5091, 0.785], ["O", 0.8201, 0.2674, 0.4004], ["O", 0.9425, 0.6118, 0.7213], ["O", 0.2773, 0.6003, 0.3639], ["Si", 0.8443, 0.6958, 0.3705], ["O", 0.7901, 0.7743, 0.6876], ["Er", 0.4723, 0.9431, 0.6979], ["O", 0.3856, 0.4378, 0.2611], ["O", 0.6409, 0.6713, 0.1333], ["Er", 0.6444, 0.5695, 0.3241], ["O", 0.8149, 0.6226, 0.262], ["O", 0.3865, 0.5582, 0.6204], ["O", 0.2857, 0.7953, 0.2502], ["Si", 0.8229, 0.9406, 0.2898], ["Si", 0.8199, 0.6603, 0.7665], ["Er", 0.6519, 0.7452, 0.5736], ["Er", 0.509, 0.3471, 0.0102], ["O", 0.3243, 0.3972, 0.9476], ["O", 0.5585, 0.5775, 0.4865], ["O", 0.1343, 0.8866, 0.1113], ["Si", 0.1789, 0.0982, 0.8943], ["O", 0.484, 0.528, 0.0684], ["Si", 0.7505, 0.3069, 0.2824], ["Si", 0.937, 0.3381, 0.1315], ["O", 0.2918, 0.8925, 0.6311], ["O", 0.3111, 0.9903, 0.4386], ["O", 0.8724, 0.8432, 0.0616], ["O", 0.4985, 0.5673, 0.8151], ["O", 0.0382, 0.1315, 0.8996], ["O", 0.7177, 0.2023, 0.2076], ["O", 0.4482, 0.2777, 0.8299], ["O", 0.3869, 0.7767, 0.4514], ["Si", 0.5454, 0.9578, 0.9298], ["Er", 0.8274, 0.6713, 0.0768], ["O", 0.4925, 0.7498, 0.6747], ["O", 0.4854, 0.249, 0.1618], ["O", 0.6456, 0.1979, 0.9778], ["O", 0.1395, 0.0549, 0.6176], ["O", 0.1725, 0.4111, 0.3491], ["Si", 0.315, 0.3221, 0.8329], ["O", 0.7346, 0.1241, 0.5559], ["Er", 0.2326, 0.4321, 0.5478], ["O", 0.6456, 0.398, 0.8703], ["Si", 0.0894, 0.5595, 0.0836], ["O", 0.9702, 0.1277, 0.4827], ["O", 0.8215, 0.1998, 0.8423], ["Si", 0.6127, 0.4931, 0.7761], ["O", 0.7633, 0.6399, 0.4663], ["O", 0.5619, 0.1198, 0.3933], ["O", 0.1587, 0.062, 0.2763], ["O", 0.7833, 0.8244, 0.3562], ["Si", 0.7831, 0.1905, 0.9781], ["O", 0.4895, 0.0022, 0.044], ["O", 0.8389, 0.0658, 0.0266], ["Er", 0.1162, 0.2351, 0.3479], ["O", 0.2175, 0.0708, 0.0227], ["Si", 0.5042, 0.6534, 0.1222], ["O", 0.2387, 0.2062, 0.8356], ["O", 0.7978, 0.0416, 0.3729], ["O", 0.0164, 0.2359, 0.1884], ["O", 0.2057, 0.9859, 0.8185], ["O", 0.6743, 0.9077, 0.9681], ["Si", 0.8301, 0.1406, 0.4577], ["Er", 0.6069, 0.2179, 0.7702], ["Si", 0.7775, 0.9402, 0.0523], ["Er", 0.05, 0.0441, 0.1169], ["O", 0.7062, 0.5813, 0.7224], ["Er", 0.4659, 0.2941, 0.3391], ["O", 0.8441, 0.3902, 0.2177], ["O", 0.6421, 0.3877, 0.3187], ["O", 0.4176, 0.3875, 0.497], ["O", 0.4571, 0.8736, 0.8684], ["O", 0.2134, 0.5398, 0.1538], ["Si", 0.2942, 0.0635, 0.3198], ["Er", 0.0324, 0.7123, 0.5794], ["O", 0.0191, 0.6605, 0.1404], ["O", 0.8641, 0.2894, 0.0264], ["Si", 0.601, 0.0738, 0.5206], ["O", 0.4757, 0.6657, 0.2662], ["O", 0.4056, 0.7327, 0.0591]]}, "run_times": ["r²SCAN and HSE06 on the channel in our DFT code, 2 runs (3 to 12 atoms): 8 to 30 s each on 16 vCPUs (AMD EPYC, Intel Xeon).", "melt, quench and vibrations of the glass with PET-MAD, 6 runs (112 atoms): 2,034 to 2,403 s each on 4 vCPUs (AMD EPYC).", "r²SCAN relaxation of the glass in our DFT code, 6 runs (112 atoms): 150 to 847 s each on 16 vCPUs (AMD EPYC, Intel Xeon).", "levels of the glass in our DFT code, once with HSE06 and twice with dielectric-dependent PBE0, 6 runs (112 atoms): 226 to 433 s each on 16 vCPUs (AMD EPYC).", "melt and quench of the film with PET-MAD, 16 runs (138 atoms): 1,962 to 2,757 s each on 4 vCPUs (AMD EPYC).", "relaxation of the sheet on the film with PET-MAD and D3, 16 runs (174 atoms): 314 to 803 s each on 4 vCPUs (AMD EPYC, Intel Xeon).", "r²SCAN+rVV10 relaxation of the stack in our DFT code, 16 runs (174 atoms): 73 to 427 s each on 16 vCPUs (AMD EPYC, Intel Xeon)."]}